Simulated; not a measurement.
{"formula": "NaCuZrS3", "space_group": "Cmcm", "property": "Seebeck coefficient against doping and temperature", "of": {"carriers": "holes"}, "method": {"name": "Boltzmann equation at a constant relaxation time, on HSE06's bands with spin–orbit coupling, as our own script fitted them to its levels and r²SCAN's", "program": "The DFT code and BoltzTraP2 26.3.1", "known_error": "In our tests on 16 doped crystals with gaps under 1 eV in r²SCAN, it missed 66 measured coefficients by 20 μV/K in the median, and nine in ten by under 70. Our checks add no k-points between the lines that a note describes, so a value can occasionally be off by several times what they show, above all where many bands cross near an edge, as in a supercell."}, "notes": ["Each mass is that of one parabolic band with as many holes and the same conductivity or Seebeck coefficient.", "While one sign of carrier conducts, the coefficient depends on how the relaxation time changes with energy, and not on its length. The second set of values has scattering in proportion to the density of states, which in doped crystals missed measurements by more, nearly always falling short, and sometimes had the wrong sign.", "The highest power factor is sought among the dopings of 10¹⁷ to 10²¹ per cm³ that give the coefficient the carriers' own sign, and leave the Fermi level within 0.5 eV of the gap.", "Doping only moves the Fermi level in the static crystal's bands, which is crude at 10²¹ per cm³. Phonon drag and polarons are left out, and whether the crystal can be so doped or so heated isn't calculated.", "The remaining notes are on the crystal's structure and ground state.", "r²SCAN puts Cu's and Ag's filled d levels too high, so such a compound's gap is typically 0.6 to 1.1 eV too narrow, and can close."], "caution": "Some of these results are doubtful; see the notes after them.", "structure": {"cell": {"a": 3.704, "b": 12.969, "c": 9.782}, "sites": [["Na", "4c", 0, 0.2501, 0.25], ["Cu", "4c", 0, 0.5302, 0.25], ["Zr", "4a", 0, 0, 0], ["S", "4c", 0, 0.9229, 0.25], ["S", "8f", 0, 0.3693, 0.5604]], "relaxed_in": "r²SCAN", "starting_structure": "a calculated one from the Materials Project"}, "values": {"net_doping_per_cm3": [1e+18, 1e+19, 1e+20, 1e+21], "seebeck_coefficient_microvolt_per_K": {"300 K": [532, 334, 144, 44], "600 K": [607, 409, 215, 77], "900 K": [657, 461, 266, 105]}, "seebeck_coefficient_with_scattering_by_density_of_states_microvolt_per_K": {"300 K": [501, 306, 125, 18], "600 K": [576, 378, 184, 36], "900 K": [616, 419, 223, 55]}, "seebeck_coefficient_by_axis_microvolt_per_K": {"a": {"300 K": [530, 333, 141, 30], "600 K": [600, 402, 207, 57], "900 K": [642, 446, 251, 84]}, "b": {"300 K": [null, null, null, null], "600 K": [null, null, null, null], "900 K": [null, null, null, 326]}, "c": {"300 K": [539, 342, 151, 69], "600 K": [627, 429, 238, 105], "900 K": [690, 493, 299, 129]}}, "conductivity_over_relaxation_time_1e18_per_ohm_m_s": {"300 K": [0.046, 0.46, 4.3, 33], "600 K": [0.041, 0.41, 3.9, 33], "900 K": [0.037, 0.37, 3.6, 32]}, "conductivity_over_relaxation_time_by_axis_1e18_per_ohm_m_s": {"a": {"300 K": [0.1, 1.0, 9.8, 63], "600 K": [0.09, 0.9, 8.6, 60], "900 K": [0.079, 0.78, 7.5, 56]}, "b": {"300 K": [null, null, null, null], "600 K": [null, null, null, null], "900 K": [null, null, null, 1.3]}, "c": {"300 K": [0.032, 0.32, 3.2, 36], "600 K": [0.032, 0.32, 3.1, 38], "900 K": [0.033, 0.33, 3.3, 37]}}, "undoped_seebeck_coefficient_microvolt_per_K": {"600 K": 79, "900 K": 42}, "undoped_seebeck_coefficient_with_scattering_by_density_of_states_microvolt_per_K": {"600 K": 336, "900 K": 268}, "undoped_seebeck_coefficient_by_axis_microvolt_per_K": {"a": {"600 K": -69, "900 K": -107}, "b": {"600 K": -1138, "900 K": -629}, "c": {"600 K": 1045, "900 K": 810}}, "undoped_conductivity_over_relaxation_time_1e18_per_ohm_m_s": {"600 K": 1.3e-05, "900 K": 0.0021}, "undoped_conductivity_over_relaxation_time_by_axis_1e18_per_ohm_m_s": {"a": {"600 K": 3.1e-05, "900 K": 0.0052}, "b": {"600 K": 1e-06, "900 K": 0.00012}, "c": {"600 K": 6.1e-06, "900 K": 0.0011}}, "undoped_carriers_of_each_sign_per_cm3": {"600 K": 170000000000000.0, "900 K": 3.1e+16}, "fermi_level_below_the_valence_band_top_eV": {"300 K": [-0.1, -0.04, 0.04, 0.26], "600 K": [-0.25, -0.13, 0.0, 0.25], "900 K": [-0.42, -0.24, -0.05, 0.23]}, "conductivity_mass_in_electron_masses": {"300 K": [0.61, 0.62, 0.65, 0.85], "600 K": [0.69, 0.69, 0.72, 0.86], "900 K": [0.76, 0.76, 0.78, 0.89]}, "seebeck_mass_in_electron_masses": {"300 K": [1.4, 1.3, 1.2, 1.5], "600 K": [1.2, 1.2, 1.2, 1.3], "900 K": [1.2, 1.2, 1.2, 1.3]}, "highest_power_factor_over_relaxation_time_1e10_W_per_m_K2_s": {"300 K": 9.1, "600 K": 20, "900 K": 36}, "doping_at_that_power_factor_per_cm3": {"300 K": 7e+19, "600 K": 2e+20, "900 K": 6e+20}, "seebeck_coefficient_at_that_power_factor_microvolt_per_K": {"300 K": 168, "600 K": 154, "900 K": 132}, "gap_of_these_bands_eV": 1.4}, "ground_state": {"method": "r²SCAN", "program": "dft", "energy_above_hull_meV_per_atom": 0, "magnetic_order": "none"}, "notes_on_the_results": {"notes": ["The bands are r²SCAN's, corrected by a fit to HSE06's own levels at 39 k-points. Near the edges the fit misses a point that is left out of it by about 6 meV, on average.", "The bands have a gap of 1.40 eV, against a gap of 0.79 eV in r²SCAN with spin–orbit coupling.", "Within 0.3 eV of their top, the valence bands have maxima at Γ (one valley) and at Γ (one valley, 0.21 eV lower).", "The sums count the calculated bands' states within 1.2 eV of the band edges, with BoltzTraP2's limit on the Fermi function's argument (fd._FD_XMAX) set to 60. For the second set, our script finds the mean squared velocity at each energy in bins of 0.005 meV, on up to eight randomly shifted k-meshes.", "BoltzTraP2 interpolated the bands from 779 k-points that symmetry leaves distinct, and misses further points near the edges by about 1 meV. The crystal's lattice planes lie up to 9.8 Å apart, so each k-point near a band edge was put on a line of 16 across the zone, at right angles to those planes. As a check, the sums were repeated with lines of half as many, and with a Fourier series that is smoother from one line to the next, each time with other random shifts. That changes the given tables of Seebeck coefficients and conductivities by 2% or less, with a coefficient's size taken as at least 86 μV/K and at most 500. The values along an axis are null wherever it conducts under 2% as well as the best, since the fit's errors of a few meV can exceed the bands' own dispersion along it.", "The undoped values hang on the gap, and the coefficient above all on the assumption that electrons and holes have the same relaxation time. At 600 and 900 K they hold only for a perfect crystal, since a real one's defects can outnumber so few carriers. At 300 K so few carriers cross the gap that they aren't given.", "The values without an axis are for grains of all orientations side by side. It can conduct under 5% as well along b as it does at best, so the coefficient there is of little use, and a few carriers of the other sign can set it."]}, "run_times": {"this_property": ["r²SCAN+SOC single point with band energies, 7 runs (12 atoms, 96 k-points): from 14 s (bands at 6 k-points) to 28 s (bands at 65 k-points) on 16 vCPUs (AMD EPYC), summing to 2.5 min.", "Gaussian-process model of a hybrid's correction to the bands, 3 runs: 2 s each on 4 vCPUs (AMD EPYC), summing to 6 s.", "HSE06+SOC single point with band energies, 2 runs (12 atoms, 20 k-points, light settings): 78 s (bands at 12 k-points) and 1.7 min (bands at 18 k-points) on 16 vCPUs (AMD EPYC).", "r²SCAN+SOC single point with band energies, 5 runs (12 atoms, 96 k-points): from 43 s (bands at 110 k-points) to 2.7 min (bands at 111 k-points) on 16 vCPUs (Intel Xeon), summing to 7.0 min.", "BoltzTraP2, band interpolation and Boltzmann transport, 3 runs (12 atoms, 9 bands): from 13 s (409 irreducible k-points) to 21 s (779 irreducible k-points) on 4 vCPUs (Intel Xeon), summing to 53 s.", "BoltzTraP2, band interpolation and search for valleys (12 atoms, 9 bands, 232 irreducible k-points): 4 s on 4 vCPUs (Intel Xeon).", "Together these used 3.4 vCPU-hours."]}}